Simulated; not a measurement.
{"formula": "IrHBr4", "space_group": "C2/c", "property": "electric field gradients and quadrupole couplings", "method": {"name": "r²SCAN+rVV10", "program": "dft", "known_error": "These runs use's own PAW data, which differ from the ground state's."}, "notes": ["The gradients are for atoms at rest. Vzz is the tensor's principal value of largest size. A coupling is the size of eQVzz/h, for the isotope's tabulated quadrupole moment Q (Stone, IAEA, INDC(NDS)-0833, 2021). A site's number counts its element's sites in the structure's order.", "Spin–orbit coupling is left out, which can move the gradients at and beside Ir. In our tests it moved some heavy elements' by next to nothing, and Bi's in Bi₂Se₃ by over half.", "Our tests had no ²H.", "The remaining notes are on the crystal's structure and ground state.", "In our tests on compounds of Rh, Ir, Pd, Pt or Au with oxygen or a halogen, the gap in r²SCAN+rVV10 was typically 30 to 50% narrower than HSE06's, which may itself be too wide."], "values": {"sites": {"Ir": {"Vzz_1e21_V_per_m2": 4.72, "asymmetry": 0.16, "Vzz_axis": "at 23° to its shortest bond (to Br)", "isotope": "191Ir", "quadrupole_coupling_size_MHz": 93.2, "highest_NQR_line_MHz": 46.8}, "H": {"Vzz_1e21_V_per_m2": 0.4, "asymmetry": 0.08, "isotope": "2H", "quadrupole_coupling_size_MHz": 0.027, "highest_NQR_line_MHz": 0.021}, "Br1": {"Vzz_1e21_V_per_m2": -48.0, "asymmetry": 0.34, "isotope": "79Br", "quadrupole_coupling_size_MHz": 358, "highest_NQR_line_MHz": 183}, "Br2": {"Vzz_1e21_V_per_m2": -39.7, "asymmetry": 0.71, "isotope": "79Br", "quadrupole_coupling_size_MHz": 296, "highest_NQR_line_MHz": 160}}}, "structure": {"cell": {"a": 5.884, "b": 17.375, "c": 6.438, "beta": 95.07}, "sites": [["Ir", "4e", 0, 0.0517, 0.25], ["H", "4e", 0, 0.6477, 0.25], ["Br", "8f", 0.2322, 0.0492, 0.5932], ["Br", "8f", 0.2404, 0.1542, 0.1092]], "relaxed_in": "r²SCAN+rVV10", "starting_structure": "a calculated one from the Alexandria database"}, "ground_state": {"method": "r²SCAN+rVV10", "program": "dft", "energy_above_hull_meV_per_atom": 56, "magnetic_order": "none"}, "notes_on_the_results": {"notes": ["By Löwdin's projections in the DFT code, Ir's d orbitals hold 7.81 electrons, and dxy + dx²−y² − (dxz + dyz)/2 − dz² is +0.01, with z along the axis of Vzz. These counts move charge from anions to cations, so they compare only between sites with like neighbours, and to about 0.03 electron. A positive imbalance makes Vzz more positive, but uneven p orbitals, which aren't counted, often outweigh it.", "The gradient at Ir is less sure than the known error says."]}, "run_times": {"this_property": ["r²SCAN+rVV10 single point with electric field gradients (12 atoms, 108 k-points): 68 s on 4 vCPUs (Intel Xeon).", "r²SCAN+rVV10 single point (12 atoms, 108 k-points): 12 s on 16 vCPUs (Intel Xeon).", "Together these used 7.7 vCPU-minutes."]}}